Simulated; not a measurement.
{"step": "Ti(CH3CH(CH3)O)4(NH3)* → Ti(CH3CH(CH3)O)3(NH3)* + CH3CH(CH3)O*", "face": "TiN(100)", "about": "Part of a network of reactions for the thermal atomic layer deposition of TiN on itself. The slab was cut from the crystal at rev-vdW-DF2's lattice (a = 4.230 Å), and is 6.4 Å thick, with its lowest 50% of atoms held and N and Ti outermost. In rev-vdW-DF2 it had the lowest surface energy of 6 endings with the film's own formula, of 6 low-index faces that aren't polar, each in its smallest cell. In rev-vdW-DF2's tests of this slab with Cl, CO and an adatom, a finer k-mesh than the energies' moved an energy of adsorption by up to 0.03 eV (1.4%), a wider cell (where the site was the same) by 0.010 eV (0.5%), and more held layers by 0.12 eV (6.2%), where the percentages are of those energies' mean size. Its low work function can bring the program's warning of density in the vacuum, but 7.5 Å more vacuum moved the energies of NH₃, NH₂ and Br by under 0.001 eV (0.1% of their binding). Vibrations are taken on a rigid slab, so by the reduced mass the stretch of a bond to one of its N, other than H's, can be a quarter or more too low.", "method": "Plane-wave PAW DFT in our DFT code. rev-vdW-DF2 made the structures and vibrations, from starts that learned potentials proposed, and r²SCAN+rVV10, optB88-vdW and RPBE are single points on those structures. optB88-vdW is close kin to rev-vdW-DF2, so their agreement shows little, and RPBE has no dispersion, so it binds large fragments too weakly. A star marks what is adsorbed. Each fragment is alone in its cell on a clean face, where a film that grows is crowded and rough. Energies are electronic, with no zero-point energy unless they say so. The slab is Ti60N60, with its lowest 60 atoms held, in a cell of 1.34 nm² by 25 Å, with a dipole correction. Its k-mesh is 2×2 shifted for structures and 2×2 shifted for energies, which are extrapolated from a Gaussian smearing of 0.2 eV. Each energy had a search for lower electronic states. rev-vdW-DF2's also tested for a magnet, and the other methods have spin only where it found one. Wavenumbers are with the slab held still, so by the reduced mass the stretch of a bond to one of its atoms is too low, by up to about half where that atom is much the lighter. Reactants and products are each at their lowest found, and apart, from runs that aren't among those timed here. Atoms count as bonded within 1.22 times the sum of their covalent radii plus 0.1 Å, and hollows of different stacking aren't told apart.", "search": "The learned potential PET-MAD began 18 scans and 40 guesses with the bonds half made, and refined the lowest, which it also tried at 24 other places. Another learned potential climbed from 32 copies of the lowest tops. DFT tried 3 of the lowest paths, and a lower one may exist. Moves between sites and conformers are taken to be faster than the step. One calculator jumped between all these structures, which is the likely cause of any warning on its trajectory's energy.", "known_errors": ["Against 15 barriers of small molecules on Ru, Rh, Ir and NiAl, derived from measurements (three are those of functionals that match molecular beams, one of them RPBE), the mean absolute error was 0.41 eV (46% of the mean size) in rev-vdW-DF2, 0.50 (55%) in r²SCAN+rVV10, 0.35 (39%) in optB88-vdW and 0.16 (18%) in RPBE. On average rev-vdW-DF2 put the 7 from the gas 0.56 eV (77%) too low, the 5 splittings on the surface 0.29 eV (31%) too low and the 3 recombinations 0.28 eV (22%) too high. In rev-vdW-DF2, 29 differences between them of over 0.2 eV (0.87 on average) were 58% off, and 86% had the right sign. So rev-vdW-DF2 missed our pass mark (0.2 eV and 25%, with differences under 50% off and 85% right in sign). RPBE met it. Trends between faces are barely tested. No measured case had a halogen, a precursor or a large ligand, or was on Mo or a silicide.", "In all 26 whole reactions that were checked against tabulated enthalpies (of metal halides, carbonyls and RuO₄), all four methods put the way from the gaseous precursor to the film too far uphill, by a mean 1.6 to 1.9 eV a molecule (47% to 57% of the mean size). Their spread doesn't show this error, and how it's shared among the steps is unknown.", "A random 162 steps were searched again on PET-MAD alone, about three times as hard and from another seed. In rev-vdW-DF2 its top was over 0.1 eV lower (about 14% of a typical barrier) in 24, and that much higher in 11. Only 10 of the lower ones were converged saddles that lead to the products, and those were at most 0.5 eV lower.", "As a test of the program alone, VASP made r²SCAN+rVV10 single points on the same structures for 1099 steps of smaller fragments without spin. Its barriers differed from our DFT code's by a mean 0.004 eV (0.6% of their mean size), and by at most 0.03."], "outcome": "The top is a saddle that was converged on DFT's forces, with a negative curvature along its mode. DFT relaxations from its two sides gave the structures before and after it. Those could stop at 0.05 eV/Å, so either may be a shelf and no true minimum.", "top_above_the_reactants_eV": {"rev-vdW-DF2": 1.09, "r²SCAN+rVV10": 1.22, "optB88-vdW": 1.11, "RPBE": 0.95, "range": "0.27 eV, 25% of their mean size (0.13 eV without RPBE)"}, "reaction_energy_eV": {"rev-vdW-DF2": 0.82, "r²SCAN+rVV10": 0.94, "optB88-vdW": 0.89, "RPBE": 0.16, "range": "0.78 eV, 111% of their mean size (0.12 eV without RPBE)", "signs": "agree"}, "rates": {"about": "By transition-state theory, at kT/h over the highest in free energy of the top and the two sides, with no tunnelling, diffusion or count of equivalent paths. Where two fragments meet, a constant is per site, and is to be multiplied by both coverages. The adsorbate's atoms vibrate harmonically on a rigid slab, with imaginary modes and those under 50 cm⁻¹ raised to that, which understates the entropy of what is loosely bound.", "°C": [200, 300, 400], "forward": {"rev-vdW-DF2_zero_point_change_to_the_top_eV": -0.07, "rev-vdW-DF2_prefactor_over_the_top_at_300_°C_per_s": "5.0e+12", "log10_rate_constant_per_s": {"rev-vdW-DF2": [1.8, 3.7, 5.0], "r²SCAN+rVV10": [0.5, 2.6, 4.1], "optB88-vdW": [1.7, 3.6, 4.9], "RPBE": [3.3, 4.9, 6.1], "range": [2.8, 2.3, 2.0], "range_without_RPBE": [1.3, 1.1, 0.9]}}, "backward": {"rev-vdW-DF2_zero_point_change_to_the_top_eV": 0.0, "rev-vdW-DF2_prefactor_over_the_top_at_300_°C_per_s": "4.9e+10", "log10_rate_constant_per_s": {"rev-vdW-DF2": [7.9, 8.3, 8.6], "r²SCAN+rVV10": [7.9, 8.3, 8.6], "optB88-vdW": [8.4, 8.8, 9.0], "RPBE": [2.3, 3.7, 4.7], "range": [6.1, 5.1, 4.3], "range_without_RPBE": [0.5, 0.5, 0.4]}}}, "in_rev-vdW-DF2": {"apart": {"Ti(CH3CH(CH3)O)4(NH3)*": "Ti to 1 N and 4 Ti; O to 1 Ti (×4)", "Ti(CH3CH(CH3)O)3(NH3)*": "Ti to 1 N and 4 Ti; O to 1 Ti (×3)", "CH3CH(CH3)O*": "O to 1 Ti"}, "along_the_path": {"before": {"eV_against_the_top_on_the_structures_mesh": -1.09, "parting_Ti1–O34_Å": 2.04, "bonded": "Ti to 1 N and 4 Ti; O to 1 Ti (×4)"}, "top": {"eV_against_the_top_on_the_structures_mesh": 0.0, "parting_Ti1–O34_Å": 3.65, "bonded": "Ti to 1 N and 4 Ti; O to 1 Ti (×4)"}, "after": {"eV_against_the_top_on_the_structures_mesh": -0.7, "parting_Ti1–O34_Å": 4.63, "bonded": "Ti to 1 N and 4 Ti; O to 1 Ti (×4)"}}, "at_the_top": {"bonds_to_the_slab_Å": {"Ti1–N(s)": [1.95], "Ti1–Ti(s)": [2.85, 2.93, 3.0, 3.23], "O12–Ti(s)": [2.13], "O23–Ti(s)": [2.1], "O34–Ti(s)": [2.51], "O45–Ti(s)": [2.11]}, "own_bonds_Å": {"C2–C6": 1.53, "C6–C8": 1.53, "Ti1–O12": 2.0, "C6–O12": 1.43, "C13–C17": 1.53, "C17–C19": 1.53, "Ti1–O23": 2.01, "C17–O23": 1.42, "C24–C28": 1.54, "C28–C30": 1.53, "C28–O34": 1.4, "C35–C39": 1.53, "C39–C41": 1.53, "Ti1–O45": 1.94, "C39–O45": 1.43, "Ti1–N46": 2.19}, "bader_charge_e": -0.88, "bader_charges_e": {"Ti1": 1.87, "C2": 0.01, "C6": 0.54, "C8": -0.01, "O12": -1.17, "C13": 0.01, "C17": 0.54, "C19": 0.0, "O23": -1.18, "C24": 0.01, "C28": 0.58, "C30": 0.02, "O34": -1.15, "C35": -0.01, "C39": 0.53, "C41": 0.02, "O45": -1.15, "N46": -1.15}, "work_function_eV": {"clean": 3.18, "with_it": 2.28}, "d_band_centre_of_the_bonded_atoms_when_clean_eV": 0.79, "largest_move_of_a_slab_atom_Å": 0.21, "wavenumbers_cm-1": "49i 45 58 61 71 75 83 88 101 103 118 124 126 135 136 139 159 172 181 193 206 219 234 235 243 249 254 266 269 275 285 301 304 313 323 335 351 361 377 400 411 418 425 434 438 445 456 514 540 552 580 595 730 800 817 820 823 872 891 891 896 898 899 899 910 928 933 937 947 1089 1093 1096 1098 1103 1105 1110 1117 1132 1147 1149 1152 1256 1275 1296 1297 1298 1305 1316 1320 1323 1325 1326 1327 1328 1340 1343 1344 1346 1411 1414 1415 1420 1425 1427 1431 1433 1434 1436 1440 1442 1447 1465 1467 1484 1562 1621 2342 2649 2809 2811 2823 2881 2898 2902 2909 2918 2919 2927 2929 2960 2961 2974 2977 2980 2983 2987 2990 2992 2993 3005 3007 3008 3020 3026 3027 3388 3467", "structure_Å": "Ti1 0.00 0.00 2.03; C2 -3.05 2.60 3.31; H3 -2.14 3.18 3.53; H4 -3.77 2.78 4.12; H5 -3.50 2.98 2.38; C6 -2.75 1.11 3.18; H7 -2.29 0.80 4.14; C8 -4.02 0.29 2.98; H9 -3.78 -0.74 2.69; H10 -4.61 0.27 3.91; H11 -4.67 0.77 2.22; O12 -1.79 0.87 2.15; C13 2.59 -3.00 3.39; H14 1.59 -3.47 3.49; H15 3.18 -3.25 4.29; H16 3.09 -3.45 2.52; C17 2.48 -1.49 3.21; H18 2.03 -1.05 4.13; C19 3.87 -0.86 3.03; H20 4.45 -1.43 2.28; H21 3.78 0.19 2.70; H22 4.44 -0.89 3.97; O23 1.62 -1.18 2.12; C24 -1.35 -4.50 3.22; H25 -1.01 -4.01 4.15; H26 -0.55 -4.38 2.47; H27 -1.47 -5.57 3.44; C28 -2.67 -3.89 2.71; H29 -3.06 -4.64 1.97; C30 -3.72 -3.81 3.82; H31 -3.40 -3.10 4.60; H32 -4.68 -3.44 3.40; H33 -3.89 -4.79 4.28; O34 -2.51 -2.64 2.09; C35 0.48 3.94 2.81; H36 1.19 4.49 2.18; H37 0.31 4.55 3.71; H38 -0.49 3.83 2.29; C39 1.04 2.57 3.19; H40 0.41 2.15 4.00; C41 2.47 2.69 3.70; H42 2.53 3.40 4.54; H43 2.85 1.71 4.05; H44 3.13 3.05 2.89; O45 1.01 1.65 2.09; N46 -0.79 -1.29 3.62; H47 -0.13 -1.98 3.99; H48 -1.24 -0.83 4.42; H49 -1.56 -1.83 3.08; Ti(s) -1.93 0.92 0.02; Ti(s) 1.07 1.68 -0.02; Ti(s) -1.25 -2.14 -0.03; Ti(s) 1.79 -1.33 0.03; N(s) -0.08 -0.21 0.09"}}, "notes": ["Whatever has over nine atoms other than H is in a wider cell than the rest. Each energy is taken against its own cell's clean slab."], "notes_on_the_results": {"doubts": ["The minimum just after the top lies 0.43 eV below the products apart, so the way back from there is that much higher."]}, "run_times": ["a search for a fragment's poses with the learned potential PET-MAD (169 atoms): 2,836 s on 16 vCPUs (Intel Xeon).", "a search for a step's saddles with the learned potential PET-MAD (169 atoms): 3,639 s on 16 vCPUs (AMD EPYC).", "rev-vdW-DF2 search for a saddle and its ends in our DFT code, with the learned potential PET-MAD choosing the steps (169 atoms): 2,778 s on 16 vCPUs (Intel Xeon).", "rev-vdW-DF2 relaxation of a slab in our DFT code (120 atoms): 53 s on 16 vCPUs (AMD EPYC).", "rev-vdW-DF2 single point on a slab in our DFT code, with a search for lower electronic states, 3 runs (120 to 169 atoms): 85 to 949 s each on 16 vCPUs (AMD EPYC, Intel Xeon).", "r²SCAN+rVV10 single point on a slab in our DFT code, with a search for lower electronic states, 2 runs (120 to 169 atoms): 221 to 297 s each on 16 vCPUs (AMD EPYC, Intel Xeon).", "optB88-vdW single point on a slab in our DFT code, with a search for lower electronic states, 2 runs (120 to 169 atoms): 63 to 113 s each on 16 vCPUs (AMD EPYC, Intel Xeon).", "RPBE single point on a slab in our DFT code, with a search for lower electronic states, 2 runs (120 to 169 atoms): 45 to 114 s each on 16 vCPUs (Intel Xeon).", "searches for saddles and their ends with a learned potential, and not DFT (169 atoms): 37 s on one shared H100.", "rev-vdW-DF2 force constants of an adsorbate by finite differences in our DFT code, 9 runs (169 atoms): 796 to 3,839 s each on 16 vCPUs (AMD EPYC, Intel Xeon)."]}